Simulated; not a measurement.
{"formula": "Na2CuInF8", "space_group": "P-1", "property": "spin–orbit splittings at the band edges", "method": {"name": "r²SCAN with spin–orbit coupling", "program": "our DFT code", "known_error": "In our tests on 11 semiconductors with no atom heavier than tellurium, r²SCAN's split-off energies were typically 5% under the measured ones (in Carrier and Wei, arXiv:cond-mat/0403409), while its gaps are usually too narrow, and its spin splittings have had only one test against measurement (Sakano et al., arXiv:1205.3005)."}, "notes": ["The bands, and so the gap, were made self-consistent with spin–orbit coupling, with no atom moved.", "The crystal has an inversion, which with time reversal keeps every level twofold, so no band's spins are split.", "Coordinates of k are in the reciprocal axes of the conventional cell.", "The remaining notes are on the crystal's structure and ground state.", "In our tests on oxides and fluorides of Cu or Ag that is beyond divalent, the gap in r²SCAN was typically 45 to 65% narrower than HSE06's, which may itself be too wide."], "values": {"r²SCAN_gap_without_the_coupling_eV": 1.43, "r²SCAN_gap_with_the_coupling_eV": 1.42, "valence_top_at": "near k = (0.42, 0, 0.08)", "conduction_bottom_at": "zone-boundary point k = (0.5, 0.5, 0.5)", "valence_spin_splitting_meV": 0, "valence_spin_splitting_coefficient_α_eV_Å": 0, "conduction_spin_splitting_meV": 0, "conduction_spin_splitting_coefficient_α_eV_Å": 0}, "structure": {"cell": {"a": 4.186, "b": 5.286, "c": 6.977, "alpha": 84.48, "beta": 87.81, "gamma": 83.67}, "sites": [["Na", "2i", 0.4579, 0.5145, 0.7489], ["Cu", "1a", 0, 0, 0], ["In", "1b", 0, 0, 0.5], ["F", "2i", 0.0899, 0.2735, 0.2795], ["F", "2i", 0.1222, 0.1636, 0.7795], ["F", "2i", 0.3436, 0.7773, -0.0032], ["F", "2i", 0.415, 0.7696, 0.4667]], "relaxed_in": "r²SCAN", "starting_structure": "a calculated one from the Alexandria database"}, "ground_state": {"method": "r²SCAN", "program": "our DFT code", "energy_above_hull_meV_per_atom": 78, "magnetic_order": "none"}, "repeats": [{"of": "a study of the band edges with spin–orbit coupling", "report": ["VASP calculated the crystal again in r²SCAN with spin–orbit coupling, self-consistently and with no atom moved. VASP's levels were taken at the k-points of our DFT code's edges. The bands without the coupling are our DFT code's.", "Band gap with the coupling: 1.37 eV, indirect, from a point near k = (0.42, 0, 0.08) to the zone-boundary point k = (0.5, 0.5, 0.5). Here k is in the reciprocal axes of the conventional cell.", "Without the coupling, neither edge is a threefold level that lies clear of the other bands, so no split-off energy is given.", "The crystal has an inversion, which with time reversal keeps every level twofold, so no band's spins are split."]}], "notes_on_the_results": {"notes": ["Without the coupling, neither edge is a threefold level that lies clear of the other bands, so no split-off energy is given."]}, "run_times": {"this_property": ["Our DFT code, r²SCAN+SOC single point with band energies (12 atoms, 72 k-points, with a search for the band edges over many further k-points): 14 s on 16 vCPUs (Intel Xeon)."]}}